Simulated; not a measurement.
{"formula": "Rb3P", "space_group": "P6_3/mmc", "property": "relaxed structure and formation energy", "method": {"name": "r²SCAN+rVV10", "program": "dft"}, "notes": ["A learned potential took the relaxation's first steps, and DFT finished it. No distortion of lower symmetry was looked for, except any that an order of spins or orbitals brings, so the crystal may be unstable against one.", "The hull is built from a list of measured and predicted phases of these elements, in the same method. Most of those were relaxed by a learned potential and then loosely by DFT, which in a few left the potential's cell as it was.", "A label such as Rb1 counts that element's sites, in the structure's order.", "The formation energy is relative to bcc Rb and black P (measured enthalpies usually start from red P or else from white P, which lies higher)."], "caution": "Some of these results are doubtful; see the notes after them.", "values": {"formation_energy_eV_per_atom": -0.301, "energy_above_hull_meV_per_atom": 0, "cohesive_energy_eV_per_atom": 1.81, "band_gap_eV": 0.19, "gap_is_direct": false, "least_direct_gap_eV": 0.39, "density_g_per_cm3": 3.03, "volume_Å3_per_atom": 39.4, "magnetic_order": "none", "dimensions_of_bonding": 3, "is_polar": false, "nearest_neighbours_Å": {"Rb–P": 3.41}, "neighbours": {"Rb1": "3 P at 3.41 Å [RbP₃ trigonal plane]", "Rb2": "4 P (1 at 3.46 and 3 at 3.84 Å) and 7 Rb (1 at 3.52, 3 at 3.81 and 3 at 3.84 Å) [RbP₄ tetrahedron, uneven bonds, angles 101 to 117°]", "P": "11 Rb (3 at 3.41, 2 at 3.46 and 6 at 3.84 Å)"}, "lowest_mixture_of_other_formulas": [{"formula": "Rb5P4", "space_group": "C2/m", "share_of_atoms": 0.562, "formation_energy_eV_per_atom": -0.521, "structure_is_by_analogy": true}, {"formula": "Rb", "share_of_atoms": 0.438}], "energy_above_that_mixture_meV_per_atom": -8}, "structure": {"cell": {"a": 5.908, "c": 10.427}, "sites": [["Rb", "2b", 0, 0, 0.25], ["Rb", "4f", "1/3", "2/3", 0.5814], ["P", "2c", "1/3", "2/3", 0.25]], "relaxed_in": "r²SCAN+rVV10", "before_relaxation": {"source": "a calculated one from the Alexandria database", "space_group": "P6_3/mmc", "cell": {"a": 6.042, "c": 10.658}, "sites": [["Rb", "2b", 0, 0, 0.25], ["Rb", "4f", "1/3", "2/3", 0.5778], ["P", "2c", "1/3", "2/3", 0.25]]}}, "notes_on_the_results": {"notes": ["With a gap as narrow as this crystal's, r²SCAN+rVV10 can put the wrong valley lowest, as it does in Ge.", "Another structure of this formula, one from the Materials Project in space group Fm-3m, lies 21 meV per atom above the crystal.", "The relaxed crystal is itself among the listed phases, one built by analogy with a form of Rb₃As.", "No moments survive from a start with parallel spins.", "The band gap is indirect, from M to Γ. The least direct gap lies at Γ.", "In r²SCAN+rVV10, a gap as narrow as this crystal's is often half the real one, or less."], "on_the_method": {"known_error": "On compounds with a large volume per atom in our tests, it missed measured formation enthalpies by 0.06 eV per atom and volumes by 1.7% on average. Its competing phases and elements may have used any of our builds. Put on one zero, their energies agreed within 0.13 meV per atom in nine of ten, but about one magnetic run in fifty ended in another state."}}, "run_times": {"relaxation_and_ground_state": ["The learned potential PET-MAD, first guess at the structure, which DFT may not use (8 atoms): 11 s on 4 vCPUs (AMD EPYC).", "r²SCAN+rVV10 single point, 3 runs (8 atoms): from 5 s (48 k-points, spin-polarised) to 9 s (75 k-points, spin-polarised, light settings) on 4 vCPUs, summing to 20 s.", "r²SCAN+rVV10 relaxation (8 atoms, 75 k-points, 6 steps): 7 s on 4 vCPUs (AMD EPYC).", "r²SCAN+rVV10 relaxation (8 atoms, 196 k-points, 2 steps): 15 s on 16 vCPUs (Intel Xeon).", "r²SCAN+rVV10 single point with band energies (8 atoms, 81 k-points, bands at 57 k-points): 11 s on 16 vCPUs (Intel Xeon).", "r²SCAN+rVV10 single point with band energies (8 atoms, 81 k-points, bands at 18 k-points): 4 s on 4 vCPUs (AMD EPYC).", "Together these used 9.7 vCPU-minutes."]}}